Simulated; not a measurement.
{"formula": "Ag2Se", "space_group": "Pnma", "property": "lattice thermal conductivity", "of": {"temperature_K": 300}, "method": {"name": "the phonons' Boltzmann equation with three-phonon, four-phonon and isotope scattering but none by electrons, and wave-like tunnelling between branches, on forces from r²SCAN", "program": "The DFT code, phono3py 4.13 and FourPhonon 1.3, with our own scripts for the force constants", "known_error": "In our tests near 300 K, some in PBEsol, crystals that were too anharmonic for this method or had imaginary modes came out at 0.3 to 4 times the measured value."}, "notes": ["Wavevectors q are in the reciprocal axes of the conventional cell.", "The remaining notes are on the crystal's structure and ground state.", "r²SCAN puts Cu's and Ag's filled d levels too high, so such a compound's gap is typically 0.6 to 1.1 eV too narrow, and can close."], "caution": "Some of these results are doubtful; see the notes after them.", "structure": {"cell": {"a": 7.163, "b": 4.887, "c": 6.993}, "sites": [["Ag", "4c", 0.0763, 0.25, 0.2012], ["Ag", "4c", 0.3899, 0.25, 0.9292], ["Se", "4c", 0.2823, 0.25, 0.5307]], "relaxed_in": "r²SCAN", "starting_structure": "a calculated one from the Open Quantum Materials Database"}, "values": {"conductivity_W_per_m_K": null}, "ground_state": {"method": "r²SCAN", "program": "dft", "energy_above_hull_meV_per_atom": 9, "magnetic_order": "none"}, "notes_on_the_results": {"notes": ["The conductivity isn't settled, since in displacements as large as thermal motion's at 300 K the cubic forces are 33.5% of the harmonic ones, and we trust force constants of the lattice at rest only up to 30%. The fitted force constants give no imaginary phonon.", "Its phonons' widths are on average 18.7% of their frequencies, counting none as over 100%, where we trust this perturbation theory only up to 8%. The solution itself came to 0.41 W/(m K), as a mean over directions. That and the figures below may be far off, and count as no values. In our tests, crystals that were too anharmonic mostly came out at 0.4 to 0.9 times their measured conductivities, but CuI at 4 times. The force constants were fitted to the forces in 118 randomly displaced supercells, without the long-range forces of Born charges, for which the crystal's gap in r²SCAN is too narrow.", "By direction, the solution came to 0.37 W/(m K) along a, 0.41 along b and 0.45 along c.", "The heat capacity is 1.99 MJ/(m³ K). In displacements as large as classical thermal motion's, the cubic forces are 33% of the harmonic ones. The strongest bonds set that figure, which says little of a loosely held atom. Over all the modes, most of which carry little heat, the phonons' widths are on average 18.7% of their frequencies. Four-phonon collisions make 24% of the scattering of those that carry the heat.", "Half of the heat is carried by phonons below 30 cm⁻¹, and nine tenths below 121, in a spectrum that reaches 170. Half is carried by free paths of over 1.0 nm, in modes that hold 2.2% of the heat capacity. Half is carried by phonons that are faster than 1.1 km/s, and half by those that live longer than 0.96 ps. These medians follow whichever modes still carry the heat, so more scattering can raise them.", "By frequency, in steps of 20 cm⁻¹ from zero, the shares of the heat are 33, 24, 14, 8, 6, 6 and 6%, with 4% above 140. By branch, counted from the lowest at each wavevector, the first 6 carry 19, 20, 13, 3, 3 and 3%, and the other 30 together 40%.", "These are the 8 modes with the largest shares of the heat on this mesh of 693 wavevectors, each with its number of equivalent wavevectors, its frequency, speed and lifetime, and their joint share: branch 2 at q = (0, 0, 1/9), ×2, 8 cm⁻¹, 1.5 km/s, 32 ps, 2.9%; branch 1 at q = (1/7, 0, 1/9), ×4, 11 cm⁻¹, 1.2 km/s, 20 ps, 2.5%; branch 2 at q = (0, 1/11, 0), ×2, 10 cm⁻¹, 1.5 km/s, 18 ps, 2.2%; branch 3 at q = (0, 1/11, 0), ×2, 21 cm⁻¹, 3.4 km/s, 3.3 ps, 2.0%; branch 3 at q = (0, 0, 1/9), ×2, 16 cm⁻¹, 3.0 km/s, 5.3 ps, 1.9%; branch 3 at q = (1/7, 0, 0), ×2, 19 cm⁻¹, 2.7 km/s, 4.3 ps, 1.8%; branch 2 at q = (1/7, 0, 0), ×2, 10 cm⁻¹, 1.5 km/s, 14 ps, 1.7%; branch 1 at q = (1/7, 1/11, 1/9), ×8, 13 cm⁻¹, 1.1 km/s, 8.7 ps, 1.7%. The modes nearest Γ also stand for the longer waves that the mesh misses, so their shares, and those of the lowest frequencies, depend on the mesh. The four-phonon rates are sampled at random, so the lifetime and share of a mode that is scattered mostly that way can be far off.", "It would be 15% higher without four-phonon scattering, the same with one isotope of each element, and the same by relaxation times, which treat every collision as resisting the flow. Tunnelling between modes gives 57% of it, or 0.23 W/(m K), which is left out of the shares of the heat above. Our own correction for the longest sound waves, which phono3py's mesh samples poorly, gives 5% of the conductivity. In grains of 100 nm, whose walls scatter every phonon, it is 0.40 W/(m K), or 98% as much. That includes 0.23 W/(m K) of tunnelling, which was calculated again with the walls' scattering added to the modes' widths. Of the heat in those grains, tunnelling aside, half is carried below 33 cm⁻¹ and nine tenths below 122, and the lowest three branches carry 49%. With tunnelling, the conductivity within such a grain is 0.36 W/(m K) along a, 0.40 along b and 0.44 along c. Tunnelling isn't calculated again for the mean values without four-phonon scattering and with one isotope of each element, but is held at 0.23 W/(m K).", "By the fitted force constants, the lowest optical mode at Γ is 28 cm⁻¹, moving the atoms mostly along b, with 79% of its kinetic energy on Ag (44% on Ag1 and 34% on Ag2) and 21% on Se; and the lowest mode of the waves that double the cell, at q = (0, 1/2, 1/2), is 22 cm⁻¹, with 94% of its kinetic energy on Ag (50% on Ag1 and 44% on Ag2). Under 40 cm⁻¹ the fit can be off by tens of cm⁻¹, and can hide a weak instability. A mode can be low because its atoms are heavy, so these shares needn't show which atom is held most loosely.", "At 300 K its phonons are strongly damped. Heat then also shifts their frequencies, which is left out, and can change the value by a third or more.", "As calculated, the crystal has no gap, or one of under 0.1 eV. Heat that electrons carry, which is most of a good metal's, is left out, and so is their scattering of phonons. An element's sites are numbered in the order in which the structure lists them.", "A separate calculation of its harmonic spectrum, by frozen waves, found no imaginary mode at its own wavevectors.", "The remaining notes are on the crystal's structure and ground state.", "The crystal lies 9 meV per atom above another structure of this formula, a measured one (COD 2230972) in space group P2_12_12_1."]}, "run_times": {"this_property": ["Drawing of randomly displaced supercells: 2 s on 4 vCPUs (AMD EPYC).", "r²SCAN single point, 122 runs: from 21 s (36 atoms, 24 k-points) to 2.3 min (60 atoms, 24 k-points) on 16 vCPUs, summing to 85 min.", "phono3py and FourPhonon, phonon Boltzmann transport with three-phonon scattering and randomly sampled four-phonon processes, after a fit of force constants to given forces (12 atoms, 693 three-phonon q-points): 3.5 min on 16 vCPUs (AMD EPYC).", "Together these used 24 vCPU-hours."]}}